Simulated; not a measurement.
{"material": "amorphous SiO₂/largely crystalline HfO₂ with an oxide layer of 50% Li and 50% Sc", "family": "dipole layers between amorphous silica and largely crystalline hafnia", "design": {"dopant": "Sc", "codopant": "Li", "share": 50}, "added_cations_1e14_per_cm2": {"Li": 3.63, "Sc": 3.63}, "method": "Learned potentials made this structure. NEP89 quenched the two films, and PET-MAD relaxed them, and then, with every mass set to 25 u, melted the middle of the stack at 5000 K, held it at 3200 K for 4.5 ps, cooled it to 1400 K in 9 ps and then to 100 K, and relaxed it. r²SCAN at 500 eV (PAW, Γ point, dipole correction) then relaxed it for up to 12 steps, towards 0.12 eV/Å. Atoms tagged 0 stayed where the potentials put them, and those tagged 2 moved as one body. The undoped stacks' and crystalline oxides' values were calculated beforehand in the DFT code, with the same PAW files. A threshold shift is the vacuum step of a blank, which is the same stack with a layer of HfO₂, less this stack's.", "check_against_measurements": "This method missed its check: for six elements, differences between mean shifts were 0.32 V off, where 0.25 was allowed and predicting no change gives 0.44. That supports a large change's direction, and not its size. The other quantities are unchecked. No measured shift was compared for Li. Measured with Sc alone, in other stacks: −0.05 V for a whole film of its oxide, with fixed charge taken out (Adachi et al., ECS Transactions 11(4), 157, 2007).", "limits": "There is no silicon channel, gate metal or fixed charge, and the layer was put at the interface by hand. The potentials have no explicit long-range electrostatics. PET-MAD's energies favour large dipoles more than r²SCAN's do, so it probably exaggerates differences between layers. The slab's free faces can set its gap. The melt's height is fixed by an assumed volume for each oxide, which the added thickness mostly repeats.", "note": "This is one small glass. Its step scatters from glass to glass by 0.6 to 1.2 V, depending on the layer, so only the mean of many is a prediction. A state's shares are as the DFT code divides it among the atoms, and another division would give other shares.", "zero_of_the_shifts": "The blank only adds HfO₂ to HfO₂, which should shift nothing, yet its vacuum step lies 0.26 ± 0.05 V from that of the stack with no layer, for an unknown cause. So the zero of these shifts is unsure by about that much, and those from the blank were mostly more negative than the measured ones.", "threshold_shift_of_all_cells_V": {"mean": -0.654, "standard_error": 0.082, "cells": 128, "mean_from_the_stack_with_no_layer": -0.389}, "r2SCAN": {"vacuum_step_hafnia_less_silica_eV": -1.034, "slab_gap_eV": 3.327, "highest_filled_state_shares": {"O": 0.95, "Si": 0.0, "Hf": 0.04, "Li": 0.0, "Sc": 0.0}, "lowest_empty_state_shares": {"O": 0.45, "Si": 0.0, "Hf": 0.55, "Li": 0.0, "Sc": 0.0}, "threshold_shift_V": -0.641, "largest_force_left_eV_per_angstrom": 0.106, "dopants": {"Li": {"effective_coordination_number": 3.45, "oxygen_bond_angstrom": 2.015, "share_of_its_oxygens_on_Si": 0.6, "share_of_its_oxygens_on_Hf": 0.6}, "Sc": {"effective_coordination_number": 4.84, "oxygen_bond_angstrom": 2.072, "share_of_its_oxygens_on_Si": 0.53, "share_of_its_oxygens_on_Hf": 0.53}}, "Si_O_Si_bridges": 39, "oxygens_on_one_Si": 18, "O_O_bonds": 0}, "structure_from_the_learned_potentials": {"cell_angstrom": [10.5, 10.5, 28.0], "elements": "O O O Si O O O Si Si Si O O O O Si O O O O O O O O O O Si Si O O O Si Si O Si O O Si O O O Si Si Si O Si O O Si O O O O O O O O Si O Si O O Si Si O Si O Si Si O Si O O O Hf O O Hf O O Hf O O O Hf O O Hf Hf Hf O O Hf Hf O O O Hf Hf O O O O O O O Hf O Hf Hf Hf O O O O O O O Hf O O Hf O O Hf O Hf O O O Hf Hf O Hf O O O O O O O O Hf Hf O O Li Sc O O Sc O Li Sc Li O O O O Sc Li", "tags": "1001110110101101100000101001101011100010000010100111001000101100001101112212211111121222211122112122221221111212122211112211211111112121122221211111111111111111", "positions_angstrom": [[9.958, 9.763, 16.83], [8.244, 7.063, 5.107], [1.873, 1.411, 6.926], [4.459, 3.935, 14.348], [4.68, 5.513, 14.367], [2.3, 6.107, 10.051], [1.326, 9.439, 7.195], [7.278, 6.519, 10.747], [10.233, 2.939, 9.465], [7.905, 9.722, 8.402], [7.292, 1.917, 14.676], [9.821, 8.393, 6.385], [8.688, 7.097, 11.269], [0.314, 2.501, 12.824], [4.308, 3.884, 6.315], [1.486, 0.651, 11.334], [5.82, 3.215, 10.126], [9.495, 9.501, 8.732], [7.973, 9.884, 5.192], [5.726, 4.216, 5.592], [7.394, 2.097, 5.459], [3.8, 10.243, 7.42], [9.564, 0.176, 12.416], [7.485, 3.846, 7.509], [7.399, 5.96, 9.214], [7.238, 3.66, 5.896], [0.405, 1.994, 6.676], [1.146, 3.572, 9.851], [6.696, 5.26, 11.628], [1.698, 5.361, 7.662], [3.688, 9.507, 13.702], [2.68, 9.256, 8.043], [3.522, 3.937, 10.508], [2.013, 9.635, 11.143], [9.738, 1.825, 10.521], [7.784, 0.582, 7.522], [1.443, 4.853, 6.132], [3.001, 4.612, 5.621], [7.427, 2.614, 12.087], [8.394, 4.509, 5.117], [8.338, 4.94, 8.366], [3.43, 1.327, 7.316], [1.965, 6.646, 8.601], [0.536, 7.417, 8.658], [6.563, 9.277, 11.309], [4.382, 4.26, 7.919], [9.194, 4.161, 9.468], [0.031, 8.687, 7.788], [7.431, 8.528, 7.364], [2.486, 9.574, 9.606], [3.252, 9.412, 12.137], [5.796, 0.099, 11.78], [0.649, 3.451, 6.039], [0.347, 5.81, 5.328], [7.297, 9.9, 9.902], [4.195, 2.248, 6.228], [9.213, 5.822, 5.643], [9.158, 5.789, 7.27], [6.303, 3.698, 11.646], [9.852, 1.128, 5.795], [5.171, 3.087, 15.562], [0.098, 1.276, 11.829], [8.248, 0.815, 5.968], [3.086, 7.684, 7.983], [8.273, 8.459, 5.948], [10.147, 2.132, 8.071], [2.072, 4.618, 10.696], [4.398, 3.333, 9.299], [3.798, 1.894, 8.788], [8.353, 9.999, 16.954], [0.877, 8.543, 11.508], [6.168, 7.765, 10.805], [9.147, 0.974, 20.617], [5.223, 9.811, 21.318], [1.918, 6.242, 14.463], [3.95, 2.668, 22.516], [5.422, 6.132, 21.005], [0.513, 2.066, 19.013], [9.513, 7.943, 20.162], [6.969, 2.589, 16.57], [2.94, 3.386, 14.312], [0.605, 4.422, 16.172], [10.001, 1.872, 15.416], [2.843, 7.694, 22.262], [1.547, 4.979, 12.138], [1.055, 4.344, 20.822], [5.316, 2.598, 20.975], [7.777, 0.932, 22.153], [0.385, 6.34, 20.805], [7.58, 9.526, 15.586], [8.634, 3.812, 16.948], [2.486, 1.493, 18.742], [2.603, 4.347, 22.125], [3.404, 9.649, 22.71], [8.842, 3.732, 20.308], [7.284, 6.674, 19.935], [10.484, 2.542, 21.082], [6.691, 8.101, 14.608], [6.022, 8.08, 21.807], [6.871, 5.919, 22.503], [3.809, 4.251, 20.48], [6.337, 4.317, 20.598], [6.321, 3.921, 17.98], [8.737, 9.452, 22.116], [1.148, 8.289, 21.352], [9.527, 8.608, 12.364], [2.187, 3.901, 18.273], [3.07, 8.346, 18.779], [8.021, 4.891, 18.786], [7.998, 7.553, 21.677], [10.41, 6.911, 16.571], [9.146, 2.601, 22.635], [5.488, 7.663, 16.273], [1.472, 2.677, 22.687], [1.573, 6.103, 22.566], [1.127, 0.685, 21.147], [1.869, 6.728, 19.316], [4.197, 4.355, 18.326], [7.759, 6.52, 14.641], [5.008, 6.208, 18.906], [10.234, 9.782, 20.554], [3.876, 7.721, 20.604], [9.52, 4.465, 14.157], [9.095, 5.602, 15.774], [6.16, 10.488, 22.893], [3.561, 6.933, 15.298], [3.421, 5.506, 16.812], [2.042, 1.556, 16.841], [4.77, 8.269, 13.86], [6.303, 7.678, 18.089], [1.426, 5.747, 17.568], [7.437, 8.938, 12.693], [7.909, 4.245, 22.0], [7.813, 6.33, 17.367], [6.44, 0.87, 20.589], [2.368, 7.76, 16.961], [2.021, 9.975, 18.95], [6.67, 2.684, 22.483], [9.301, 5.977, 22.013], [3.826, 0.872, 20.639], [4.028, 5.96, 22.524], [0.296, 2.616, 16.974], [2.702, 1.068, 22.286], [4.35, 2.352, 18.729], [4.287, 0.446, 14.146], [9.3, 7.525, 18.182], [0.683, 8.591, 15.706], [7.82, 1.0, 17.339], [10.034, 5.578, 18.854], [1.195, 4.339, 13.993], [5.003, 9.056, 18.877], [7.801, 1.353, 10.708], [9.041, 2.578, 13.846], [1.602, 6.869, 12.637], [7.849, 8.992, 18.151], [2.517, 8.976, 14.69], [5.191, 3.363, 12.877], [10.14, 8.121, 14.079], [5.907, 1.382, 13.343], [3.178, 1.701, 15.284]]}, "structure_after_r2SCAN": {"cell_angstrom": [10.5, 10.5, 28.0], "elements": "O O O Si O O O Si Si Si O O O O Si O O O O O O O O O O Si Si O O O Si Si O Si O O Si O O O Si Si Si O Si O O Si O O O O O O O O Si O Si O O Si Si O Si O Si Si O Si O O O Hf O O Hf O O Hf O O O Hf O O Hf Hf Hf O O Hf Hf O O O Hf Hf O O O O O O O Hf O Hf Hf Hf O O O O O O O Hf O O Hf O O Hf O Hf O O O Hf Hf O Hf O O O O O O O O Hf Hf O O Li Sc O O Sc O Li Sc Li O O O O Sc Li", "tags": "1001110110101101100000101001101011100010000010100111001000101100001101112212211111121222211122112122221221111212122211112211211111112121122221211111111111111111", "positions_angstrom": [[9.751, 9.4, 16.974], [8.244, 7.063, 5.107], [1.873, 1.411, 6.926], [4.285, 3.68, 14.21], [4.527, 5.251, 14.28], [2.282, 6.093, 10.052], [1.326, 9.439, 7.195], [7.195, 6.423, 10.75], [10.245, 2.945, 9.451], [7.905, 9.722, 8.402], [7.141, 1.508, 14.588], [9.821, 8.393, 6.385], [8.587, 7.005, 11.309], [0.256, 2.359, 12.851], [4.308, 3.884, 6.315], [1.426, 0.56, 11.337], [5.826, 3.138, 10.07], [9.495, 9.501, 8.732], [7.973, 9.884, 5.192], [5.726, 4.216, 5.592], [7.394, 2.097, 5.459], [3.8, 10.243, 7.42], [9.422, 0.169, 12.346], [7.485, 3.846, 7.509], [7.361, 5.919, 9.206], [7.238, 3.66, 5.896], [0.405, 1.994, 6.676], [1.194, 3.523, 9.778], [6.617, 5.145, 11.61], [1.698, 5.361, 7.662], [3.534, 9.241, 13.696], [2.68, 9.256, 8.043], [3.543, 3.953, 10.497], [1.898, 9.529, 11.114], [9.73, 1.835, 10.501], [7.784, 0.582, 7.522], [1.443, 4.853, 6.132], [3.001, 4.612, 5.621], [7.341, 2.468, 12.072], [8.394, 4.509, 5.117], [8.338, 4.94, 8.366], [3.43, 1.327, 7.316], [1.965, 6.646, 8.601], [0.536, 7.417, 8.658], [6.448, 9.185, 11.263], [4.382, 4.26, 7.919], [9.231, 4.187, 9.457], [0.031, 8.687, 7.788], [7.431, 8.528, 7.364], [2.453, 9.543, 9.606], [3.073, 9.187, 12.142], [5.581, -0.045, 11.672], [0.649, 3.451, 6.039], [0.347, 5.81, 5.328], [7.281, 9.826, 9.906], [4.195, 2.248, 6.228], [9.213, 5.822, 5.643], [9.158, 5.789, 7.27], [6.249, 3.57, 11.617], [9.852, 1.128, 5.795], [5.003, 2.72, 15.337], [0.044, 1.207, 11.787], [8.248, 0.815, 5.968], [3.086, 7.684, 7.983], [8.273, 8.459, 5.948], [10.147, 2.132, 8.071], [2.068, 4.587, 10.658], [4.402, 3.324, 9.287], [3.798, 1.894, 8.788], [8.141, 9.63, 16.996], [0.689, 8.5, 11.404], [6.085, 7.666, 10.768], [8.858, 0.493, 20.488], [4.934, 9.33, 21.189], [1.704, 6.01, 14.414], [3.661, 2.187, 22.386], [5.134, 5.65, 20.876], [0.326, 1.619, 18.898], [9.233, 7.459, 20.042], [6.769, 2.187, 16.461], [2.763, 3.151, 14.18], [0.359, 4.102, 16.011], [9.826, 1.506, 15.39], [2.554, 7.213, 22.133], [1.439, 4.873, 12.072], [0.766, 3.863, 20.693], [5.028, 2.117, 20.846], [7.488, 0.45, 22.024], [0.096, 5.86, 20.676], [7.456, 9.177, 15.583], [8.393, 3.412, 16.84], [2.263, 0.984, 18.619], [2.314, 3.866, 21.996], [3.115, 9.168, 22.581], [8.564, 3.267, 20.176], [7.004, 6.196, 19.806], [10.196, 2.061, 20.953], [6.524, 7.853, 14.539], [5.733, 7.599, 21.678], [6.582, 5.438, 22.373], [3.52, 3.77, 20.35], [6.048, 3.836, 20.469], [6.039, 3.517, 17.825], [8.448, 8.972, 21.986], [0.86, 7.808, 21.223], [9.383, 8.575, 12.329], [1.905, 3.525, 18.045], [2.849, 7.88, 18.675], [7.765, 4.45, 18.654], [7.709, 7.072, 21.548], [10.162, 6.592, 16.439], [8.857, 2.12, 22.506], [5.3, 7.364, 16.184], [1.183, 2.196, 22.558], [1.284, 5.622, 22.437], [0.838, 0.204, 21.018], [1.586, 6.289, 19.178], [3.922, 3.932, 18.196], [7.627, 6.307, 14.539], [4.725, 5.788, 18.778], [9.945, 9.3, 20.424], [3.588, 7.24, 20.474], [9.26, 4.14, 14.061], [8.854, 5.253, 15.681], [5.872, 10.007, 22.764], [3.384, 6.643, 15.208], [3.22, 5.15, 16.676], [1.859, 1.15, 16.716], [4.608, 7.998, 13.781], [6.07, 7.261, 18.006], [1.214, 5.404, 17.372], [7.292, 8.891, 12.677], [7.62, 3.764, 21.871], [7.543, 5.921, 17.25], [6.151, 0.389, 20.459], [2.146, 7.373, 16.858], [1.806, 9.501, 18.813], [6.382, 2.203, 22.354], [9.012, 5.496, 21.884], [3.538, 0.391, 20.51], [3.739, 5.478, 22.395], [0.167, 2.298, 16.901], [2.413, 0.587, 22.157], [4.088, 1.922, 18.601], [4.153, 0.17, 14.13], [9.056, 7.078, 18.078], [0.5, 8.323, 15.722], [7.564, 0.625, 17.331], [9.753, 5.129, 18.688], [0.992, 4.104, 13.883], [4.768, 8.621, 18.846], [7.812, 1.266, 10.71], [8.895, 2.202, 13.799], [1.384, 6.742, 12.628], [7.586, 8.594, 18.141], [2.386, 8.7, 14.701], [5.059, 3.182, 12.751], [10.043, 8.086, 14.013], [5.695, 1.189, 13.278], [3.051, 1.465, 15.198]]}, "run_times": ["melt and quench of 2 cells with the learned potential PET-MAD, 64 runs (160 atoms): 2,253 to 5,041 s each on 4 vCPUs (AMD EPYC, Intel Xeon).", "r²SCAN relaxation, 128 runs (160 atoms): 98 to 742 s each on 16 vCPUs (AMD EPYC, Intel Xeon).", "HSE06 single point, 4 runs (160 atoms): 437 to 565 s each on 16 vCPUs (AMD EPYC)."]}